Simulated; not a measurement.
{"material": "amorphous Al₈₀Hf₂₀ oxynitride with 50% N", "family": "amorphous high-κ oxides", "design": {"base": "Al", "second": "Hf", "second_percent": 20, "third": null, "third_percent": 0, "fourth": null, "fourth_percent": 0, "nitrogen": 50}, "nominal_atomic_percent": {"Al": 35.09, "Hf": 8.77, "N": 28.07, "O": 28.07}, "method": "One cell of this glass, which learned potentials quenched from the melt and DFT then relaxed. One cell's values scatter about the glass's. Springs kept the hot anions from pairing. So fast a quench leaves more disorder than a real glass has, and the composition may really crystallise or unmix. VASP then calculated the cells in r²SCAN+rVV10 at one k-point, without spin. A cell counts as relaxed if no force is over 0.15 eV/Å. A learned potential proposes how the ions follow a strain or a field, and directions in which it slides are pinned. That can leave one cell's modulus a fifth too high. The moduli are Voigt's averages, an upper bound. Neighbours are counted within 1.32 times the cation's usual distance to its three nearest anions, and their means are over the cations. The mean bond length averages each kind of bond's median. The formation energy is from the elements' crystals and molecules, whose runs had their own cutoff and k-meshes, with no correction. The electrons' responses are plain r²SCAN's. The spectrum is of independent electrons on a finer mesh, with the empty bands raised by HSE06's shift. Tauc's line is fitted where α is 30,000 to 200,000 per cm, and no gap is given where it ends well below the cells' lowest transitions. The index is at 633 nm, from ε∞ in a finite field, with that spectrum's dispersion.", "check_against_measurements": {"summary": "Against measurements on dense films and bulk glasses of oxides and oxynitrides, this method's mean error, and its root-mean-square error in a change, were: density 1% low and 5% (45 cases); Young's modulus 18% low and 21% (29 cases); index 1% high and 3% (34 cases); dielectric constant κ 3% low and 37% (76 cases); Tauc gap 13% low and 23% (31 cases, and 1 with no value). Over amorphous materials of all sorts, they were 1% high and 2% for 50 bond lengths, and 1% high and 13% for 53 coordination numbers. No formation energy or thermal conductivity was compared.", "properties": {"density": {"bar": "met", "least_change_taken_as_resolved": "12%"}, "Young's modulus": {"bar": "missed, with an error in a change of 21% (23% among films), against a bar of 11% and 64% for predicting no change", "least_change_taken_as_resolved": "26%"}, "refractive index": {"bar": "missed, with an error in a change of 4.1% among films, against a bar of 3.5% and 19% for predicting no change", "least_change_taken_as_resolved": "7%"}, "dielectric constant κ": {"bar": "missed, with an error in a change of 37% (45% among films), against a bar of 15% and 90% for predicting no change", "least_change_taken_as_resolved": "57%"}, "Tauc gap": {"bar": "missed, with an error in a change of 23%, against a bar of 9% and 39% for predicting no change", "least_change_taken_as_resolved": "26%"}, "mean bond length": {"bar": "missed, with an error in a change of 2.7% among films, against a bar of 2% and 22% for predicting no change", "least_change_taken_as_resolved": "4%"}, "mean coordination number": {"bar": "missed, with an error in a change of 13% (15% among films), against a bar of 10% and 69% for predicting no change", "least_change_taken_as_resolved": "17%"}}}, "atoms_in_the_cell": {"Al": 34, "Hf": 9, "N": 28, "O": 27}, "density_g_per_cm3": 4.807, "youngs_modulus_gpa": 169.555, "mean_coordination": 4.558, "mean_bond_length_angstrom": 1.923, "formation_energy_ev_per_atom": -2.246, "static_dielectric_constant": 13.603, "refractive_index": 2.025, "tauc_gap_ev": 4.026, "bulk_modulus_gpa": 110.435, "shear_modulus_gpa": 68.143, "electronic_dielectric_constant": 3.954, "hse06_gap_between_levels_at_gamma_ev": 3.771, "failures": [], "structure_from_the_learned_potential": {"cubic_cell_side_angstrom": 10.523, "positions_angstrom": {"Al": [[3.528, 6.557, 1.126], [8.952, 4.301, 2.901], [8.208, 1.281, 2.162], [0.232, 1.453, 6.749], [2.585, 6.442, 8.726], [4.409, 9.397, 2.076], [3.266, 4.149, 0.034], [0.503, 4.137, 8.85], [4.921, 1.59, 6.121], [5.401, 1.19, 3.191], [6.396, 10.027, 7.796], [8.532, 3.891, 10.336], [6.742, 6.318, 4.61], [0.438, 5.47, 0.903], [4.0, 9.038, 9.361], [9.563, 6.585, 3.766], [7.687, 5.375, 7.757], [0.588, 10.48, 1.571], [0.529, 2.376, 0.964], [2.808, 9.874, 6.374], [9.225, 0.594, 9.693], [5.981, 4.877, 9.729], [8.127, 8.136, 5.87], [3.591, 7.078, 4.19], [3.285, 0.989, 0.907], [7.767, 0.611, 5.208], [4.404, 4.136, 4.347], [9.773, 8.333, 0.802], [1.536, 8.725, 3.446], [7.797, 9.104, 3.038], [5.458, 9.296, 5.008], [1.216, 10.267, 9.237], [1.708, 4.599, 2.958], [10.227, 1.487, 3.672]], "Hf": [[5.253, 6.967, 7.05], [5.898, 3.869, 1.972], [2.443, 4.257, 6.67], [9.777, 4.123, 6.178], [1.076, 7.285, 6.09], [9.912, 7.307, 8.573], [5.878, 1.176, 10.25], [2.588, 1.474, 4.136], [7.48, 2.163, 7.902]], "N": [[5.193, 7.442, 4.999], [9.717, 5.361, 7.937], [7.042, 9.63, 6.033], [5.631, 1.286, 7.776], [5.249, 8.637, 8.124], [10.437, 3.909, 0.078], [10.411, 5.393, 2.628], [8.031, 7.587, 4.051], [3.668, 0.473, 2.672], [7.456, 0.226, 9.249], [9.664, 1.022, 1.038], [3.418, 7.876, 2.471], [8.623, 0.177, 3.635], [6.024, 4.865, 3.731], [1.357, 2.649, 2.716], [2.38, 4.626, 8.94], [4.85, 5.157, 0.603], [3.699, 2.944, 5.686], [1.611, 0.763, 0.272], [4.487, 10.121, 0.269], [2.468, 8.416, 5.164], [6.473, 1.653, 1.714], [2.99, 5.296, 4.164], [2.24, 5.214, 1.217], [7.273, 6.651, 6.537], [1.24, 7.501, 8.165], [0.767, 3.146, 7.34], [4.183, 0.068, 5.424]], "O": [[5.939, 9.641, 3.199], [0.003, 2.361, 5.14], [10.162, 9.315, 9.861], [6.513, 3.156, 9.821], [0.027, 0.622, 8.333], [8.737, 1.321, 6.541], [5.664, 5.252, 8.084], [0.278, 7.697, 4.194], [10.123, 6.785, 0.078], [7.796, 3.849, 6.86], [8.891, 2.442, 9.302], [4.456, 2.824, 3.127], [0.869, 5.309, 5.725], [1.008, 0.095, 3.377], [6.278, 1.574, 4.798], [2.684, 9.824, 8.306], [7.708, 5.352, 9.579], [3.397, 7.416, 10.002], [8.807, 5.077, 4.54], [7.868, 4.288, 1.472], [3.254, 6.232, 7.029], [1.596, 0.573, 5.967], [9.711, 8.142, 6.66], [8.248, 8.72, 1.423], [3.951, 2.483, 0.226], [0.651, 8.745, 1.793], [8.965, 2.613, 3.081]]}}, "structure_relaxed_by_dft": {"cubic_cell_side_angstrom": 10.497, "positions_angstrom": {"Al": [[3.529, 6.538, 1.122], [8.902, 4.299, 2.898], [8.186, 1.289, 2.168], [0.255, 1.443, 6.726], [2.579, 6.425, 8.702], [4.403, 9.368, 2.07], [3.248, 4.137, 0.026], [0.485, 4.137, 8.822], [4.908, 1.592, 6.108], [5.386, 1.169, 3.195], [6.383, 10.009, 7.772], [8.509, 3.889, 10.311], [6.758, 6.281, 4.619], [0.43, 5.458, 0.908], [3.99, 9.01, 9.331], [9.55, 6.566, 3.776], [7.688, 5.377, 7.75], [0.579, 10.44, 1.553], [0.536, 2.37, 0.949], [2.824, 9.846, 6.355], [9.206, 0.596, 9.667], [5.959, 4.863, 9.703], [8.127, 8.139, 5.858], [3.592, 7.058, 4.182], [3.269, 0.973, 0.902], [7.768, 0.64, 5.187], [4.379, 4.127, 4.354], [9.736, 8.294, 0.797], [1.535, 8.706, 3.443], [7.784, 9.084, 3.031], [5.465, 9.27, 4.998], [1.203, 10.219, 9.199], [1.691, 4.581, 2.959], [10.232, 1.503, 3.639]], "Hf": [[5.236, 6.945, 7.028], [5.86, 3.849, 1.976], [2.42, 4.242, 6.648], [9.727, 4.057, 6.147], [1.114, 7.247, 6.078], [9.868, 7.29, 8.535], [5.847, 1.165, 10.224], [2.591, 1.466, 4.121], [7.445, 2.174, 7.895]], "N": [[5.202, 7.417, 4.985], [9.687, 5.327, 7.922], [7.05, 9.635, 6.02], [5.602, 1.281, 7.765], [5.228, 8.629, 8.077], [10.411, 3.902, 0.079], [10.377, 5.369, 2.635], [8.023, 7.575, 4.046], [3.661, 0.461, 2.657], [7.438, 0.24, 9.211], [9.637, 1.03, 1.038], [3.412, 7.852, 2.463], [8.624, 0.174, 3.624], [5.996, 4.845, 3.733], [1.341, 2.636, 2.696], [2.373, 4.609, 8.908], [4.832, 5.143, 0.609], [3.688, 2.939, 5.684], [1.601, 0.755, 0.252], [4.477, 10.087, 0.267], [2.489, 8.403, 5.139], [6.45, 1.641, 1.711], [2.956, 5.281, 4.19], [2.233, 5.204, 1.221], [7.268, 6.663, 6.55], [1.228, 7.484, 8.167], [0.764, 3.123, 7.338], [4.191, 0.075, 5.389]], "O": [[5.934, 9.62, 3.187], [0.086, 2.363, 5.105], [10.128, 9.294, 9.846], [6.498, 3.142, 9.788], [0.011, 0.602, 8.294], [8.743, 1.402, 6.491], [5.616, 5.236, 8.064], [0.304, 7.662, 4.195], [10.078, 6.752, 0.065], [7.748, 3.859, 6.855], [8.869, 2.44, 9.281], [4.416, 2.804, 3.133], [0.815, 5.275, 5.714], [1.016, 0.091, 3.354], [6.271, 1.586, 4.784], [2.68, 9.796, 8.277], [7.676, 5.345, 9.563], [3.406, 7.391, 9.97], [8.739, 5.076, 4.537], [7.83, 4.266, 1.469], [3.21, 6.238, 6.991], [1.607, 0.558, 5.951], [9.718, 8.123, 6.627], [8.211, 8.705, 1.409], [3.949, 2.472, 0.227], [0.642, 8.706, 1.79], [8.93, 2.615, 3.107]]}}, "run_times": ["melt and quench on the learned potential PET-MAD-S 1.6 (with VASP's single points, to correct its pressure), 6 runs (98 to 105 atoms): 2,846 to 7,466 s each on 4 vCPUs (AMD EPYC, Intel Xeon).", "r²SCAN+rVV10 relaxation in VASP, 6 runs (98 to 105 atoms): 203 to 911 s each on 16 vCPUs (AMD EPYC, Intel Xeon).", "r²SCAN response to a field in VASP, 4 runs (98 atoms): 597 to 900 s each on 16 vCPUs (AMD EPYC, Intel Xeon).", "r²SCAN+rVV10 force constants in VASP, 4 runs (98 atoms): 490 to 710 s each on 16 vCPUs (AMD EPYC, Intel Xeon).", "r²SCAN+rVV10 elastic constants in VASP, 6 runs (98 to 105 atoms): 619 to 802 s each on 16 vCPUs (AMD EPYC, Intel Xeon).", "HSE06 levels in VASP, 4 runs (98 atoms): 81 to 151 s each on 16 vCPUs (AMD EPYC, Intel Xeon).", "r²SCAN optical spectrum in VASP, 4 runs (98 atoms): 552 to 841 s each on 16 vCPUs (AMD EPYC, Intel Xeon)."]}